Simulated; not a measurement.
{"formula": "PtInF7", "space_group": "P2_1/c", "property": "relaxed structure and formation energy", "method": {"name": "r²SCAN", "program": "our DFT code", "known_error": "On oxides and halides in our tests, it missed measured formation enthalpies by 0.07 eV per atom and volumes by 1% on average. Its competing phases and elements may have used any of our builds. Put on one zero, their energies agreed within 0.13 meV per atom in nine of ten, but about one magnetic run in fifty ended in another state."}, "notes": ["A learned potential took the relaxation's first steps, and DFT finished it. No distortion of lower symmetry was looked for, except any that an order of spins or orbitals brings, so the crystal may be unstable against one.", "The values with spin–orbit coupling rest on a further run, with no atom moved. All the others leave it out. In our tests on six compounds, our DFT code and VASP differed by 0.01 eV per atom on average in the coupling's effect on the formation energy.", "The hull is built from a list of measured and predicted phases of these elements, in the same method. Most of those were relaxed by a learned potential and then loosely by DFT, which in a few left the potential's cell as it was.", "In our tests the cohesive energies of 22 transition metals missed by 0.4 eV per atom on average, and a compound carries its elements' errors in proportion.", "A label such as F1 counts that element's sites, in the structure's order.", "The formation energy is relative to fcc Pt, tetragonal In and F₂ molecules.", "Our list of phases has no other structure of this formula, so none was compared.", "In our tests on compounds of Rh, Ir, Pd, Pt or Au with oxygen or a halogen, the gap in r²SCAN was typically 30 to 50% narrower than HSE06's, which may itself be too wide.", "With spin–orbit coupling a gap in r²SCAN is usually too narrow, so it needn't be nearer the real one than the gap without."], "caution": "Some of these results are doubtful; see the notes after them.", "structure": {"cell": {"a": 8.409, "b": 5.256, "c": 11.623, "beta": 116.78}, "sites": [["Pt", "4e", 0.2293, 0.2326, 0.4571], ["In", "4e", 0.316, 0.7309, 0.2385], ["F", "4e", 0.0285, 0.6921, 0.1347], ["F", "4e", 0.202, 0.0765, 0.0886], ["F", "4e", 0.2081, 0.5417, 0.3598], ["F", "4e", 0.2459, 0.5878, 0.0454], ["F", "4e", 0.241, 0.0484, 0.315], ["F", "4e", 0.4654, 0.1035, 0.7708], ["F", "4e", 0.4856, 0.2545, 0.5474]], "relaxed_in": "r²SCAN", "before_relaxation": {"source": "a guess, made by putting other elements into another crystal's structure, and relaxing or resizing it with learned potentials", "space_group": "P2_1/c", "cell": {"a": 8.441, "b": 5.265, "c": 11.643, "beta": 117.17}, "sites": [["Pt", "4e", 0.2293, 0.2339, 0.4572], ["In", "4e", 0.3161, 0.7333, 0.2379], ["F", "4e", 0.0293, 0.7042, 0.1397], ["F", "4e", 0.2028, 0.075, 0.0891], ["F", "4e", 0.2137, 0.5437, 0.362], ["F", "4e", 0.2385, 0.5858, 0.0444], ["F", "4e", 0.2409, 0.0509, 0.3148], ["F", "4e", 0.4651, 0.1027, 0.7711], ["F", "4e", 0.4861, 0.2477, 0.5492]]}}, "values": {"formation_energy_eV_per_atom": -2.068, "energy_above_hull_meV_per_atom": 0, "cohesive_energy_eV_per_atom": 3.65, "band_gap_eV": 2.23, "gap_is_direct": true, "least_direct_gap_eV": 2.23, "density_g_per_cm3": 6.41, "volume_Å3_per_atom": 12.74, "magnetic_order": "none", "formation_energy_with_spin_orbit_eV_per_atom": -2.085, "band_gap_with_spin_orbit_eV": 2.08, "least_direct_gap_with_spin_orbit_eV": 2.08, "dimensions_of_bonding": 3, "is_polar": false, "nearest_neighbours_Å": {"Pt–F": 1.93, "In–F": 2.08}, "neighbours": {"Pt": "6 F at 1.93 to 1.96 Å [PtF₆ octahedron, angles 87 to 93°]", "In": "8 F at 2.08 to 2.40 Å", "F1, F2, F3, F4 and F7": "1 Pt at 1.93 to 1.95 Å and 1 In at 2.17 to 2.40 Å (Pt–F–In 133 to 168°)", "F5": "1 Pt at 1.96 Å and 1 In at 2.12 Å (Pt–F–In 152°)", "F6": "2 In at 2.08 and 2.09 Å (145° apart)"}, "shortest_distances_of_other_pairs_Å": {"Pt–In": 3.87, "In–In": 3.98}, "lowest_mixture_of_other_formulas": [{"formula": "PtF4", "space_group": "Fdd2", "share_of_atoms": 0.556, "formation_energy_eV_per_atom": -1.44, "structure_is_from": "the Materials Project"}, {"formula": "InF3", "space_group": "R-3c", "share_of_atoms": 0.444, "formation_energy_eV_per_atom": -2.804, "structure_is_from": "the Materials Project"}], "energy_above_that_mixture_meV_per_atom": -21}, "notes_on_the_results": {"notes": ["Through its 6 F, Pt shares corners with 6 In. Through its 8 F, In shares corners with 6 Pt and 2 In.", "The relaxed crystal is itself among the listed phases, one built by analogy with a form of SmPtF₇.", "No moments survive from a start with parallel spins.", "The band gap is direct, at a point near k = (0.5, 0.46, 0.01). Here k is in the reciprocal axes of the conventional cell.", "Its band edges weren't searched for again with spin–orbit coupling, so its gap with that may be too wide."]}, "run_times": {"relaxation_and_ground_state": ["The learned potential PET-MAD, first guess at the structure, which DFT may not use (36 atoms): 21 s on 4 vCPUs (AMD EPYC).", "Our DFT code, r²SCAN single point, 2 runs (36 atoms): 11 s (24 k-points, spin-polarised) and 19 s (96 k-points) on 16 vCPUs (AMD EPYC).", "Our DFT code, r²SCAN single point (36 atoms, 18 k-points): 16 s on 4 vCPUs (AMD EPYC).", "Our DFT code, r²SCAN relaxation (36 atoms, 24 k-points, 6 steps): 17 s on 16 vCPUs (AMD EPYC).", "Our DFT code, r²SCAN single point with band energies, 3 runs (36 atoms, 24 k-points): from 15 s (bands at 36 k-points) to 27 s (bands at 59 k-points) on 16 vCPUs (AMD EPYC), summing to 67 s.", "Our DFT code, r²SCAN+SOC single point with band energies (36 atoms, 18 k-points, bands at 15 k-points): 31 s on 16 vCPUs (AMD EPYC).", "Together these used 41 vCPU-minutes."]}}